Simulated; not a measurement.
{"film": "amorphous Ga–Zn oxide (Ga:Zn = 2:1)", "defect": "one H in an oxygen vacancy", "method": "Plane-wave PAW DFT in VASP 6.6.1, with the potentials In_d, Ga_d_GW, Zn, O and H, at 450 eV, in a periodic amorphous cell of about 72 metal atoms, made self-consistent at the one k-point (¼, ¼, ¼). Each run begins with a rough one in PBEsol, which in a charged cell gives a BRMIX warning, as it starts from neutral atoms. Every run is a single point at a structure that r²SCAN relaxed in our DFT code, in a cell that a learned potential had quenched. A defect's structure is a minimum from a search about one site. It needn't be the lowest there, nor its charge the stable one. The cell has one defect for about 100 O, and a uniform background cancels any charge. Its O are matched to the perfect film's by the least movement, which also names any vacant site, and a distance from the defect is from the nearest of that site and its H. r²SCAN and LAK are meta-GGAs, and HSE06 is a screened hybrid. A quadrupole coupling, as NMR sees it, is C_Q = eQV_zz/h, where V_zz is the largest principal value in size of the electric field gradient at the nucleus, with the atoms at rest and no spin. η is that tensor's asymmetry, from 0 to 1, and near 1 the sign of C_Q means little. Q is 2.85783 for ²H, −25.58 for ¹⁷O, 772 for ¹¹⁵In, 107 for ⁷¹Ga and 122 for ⁶⁷Zn, in mb (Pyykkö, Mol. Phys. 116, 1328, 2018), the last good to 8%. The cores are frozen, so their polarisation is left out. The atoms described are any H, any hydroxyl's O, the nearest metal to any H on metal and, where electrons are trapped, the nearby metal or pair of metals whose spheres gain most s electrons in r²SCAN. Beside an H, those must also match the metals that hold the electrons in our DFT code. If that leaves no O or no metal, the most changed one is added, which is that within 4 Å whose 1s level the defect moves most, up or down. In, Ga and Zn count as bonded to O within 2.65, 2.35 and 2.5 Å, and to H within 2.45, 2.2 and 2.25, and H to O within 1.3.", "film's_making": "The film is modelled by 8 cubic, periodic and stoichiometric cells of 168 atoms, with no surface and no hydrogen of their own. A learned potential cooled each from a melt, at 10 K/ps from 1,900 to 700 K, at no pressure. r²SCAN relaxed the cells to zero pressure, though a cube keeps a shear stress of about 1 GPa, and aged them: it put a vacancy (neutral, and +2) or a proton at each O, or a hydride beside each metal atom, relaxed, undid that and relaxed again, and kept any form that was over 0.04 eV lower with no O–O or metal–metal bond. A wider search can still find lower ones. A sputtered or ALD film isn't made so, and its structure may differ.", "known_errors": "Against PySCF's r²SCAN with all electrons in 11 small molecules, the gradients at In, Ga and Zn were on average 10 to 12% too small with the usual potentials, and 2 to 4% with semicore ones, which free the next s and p shells. With either they were about 4% too small at O, and 3% too large at H. In four cells of amorphous InGaZnO₄, semicore potentials raised In's by 10%, Ga's by 9% and Zn's by 4%. No value here is corrected for that. In five defects' cells with the usual potentials, a cutoff of 600 eV or four k-points moved an element's in r²SCAN by under 1% on average. No larger cell was tried, and no second code has repeated a film.", "lab_check": "Against seven measured couplings of Zn, Ga and O in crystalline oxides and hydroxides, r²SCAN's median miss was 20%, which misses our bar of 15%, LAK's 20% and HSE06's 18%. r²SCAN's were 20 to 26% too small at three Ga, 43% at the one Zn, and up to 17% too large at three O. With semicore potentials, which we tried afterwards, its median miss was 18%. We found none at In or H, or in a film.", "series": "Quadrupole couplings: single H atoms in oxygen vacancies in amorphous Ga–Zn oxide (Ga:Zn = 2:1)", "cell": {"name": "cell 2, site 126", "atoms_with_no_defect": "Ga48 Zn24 O96", "side_Å": 12.77, "film's_density_g/cm³": 5.08}, "charge": "+1", "hydrogen_is": "H on metal", "metals_about_the_vacant_site_in_the_perfect_film": "Ga2Zn2", "atoms_within_4_Å_of_the_defect_or_described_below,_by_their_numbers_in_this_cell,_xyz_in_Å": "the vacant site: 0.35 0.07 0.33; H 167: 0.00 0.00 0.00; Ga 8: -0.35 -1.51 -0.19; Zn 54: 1.73 -0.14 1.89; O 127: 2.65 -0.05 0.24; Ga 24: -0.63 2.10 1.03; Zn 63: 2.12 0.42 -1.50; O 136: 0.76 1.85 2.25; O 144: -1.68 -1.82 1.13; O 83: -0.16 2.70 -0.58; O 122: -2.23 1.18 1.38; O 131: 0.92 -2.75 0.31; O 101: 0.68 0.59 -2.74; O 119: -1.14 -2.08 -1.74; O 121: 0.86 -1.48 2.96; Zn 48: -0.76 -0.53 -3.06; Ga 20: -2.55 -0.50 2.05; Ga 43: 0.80 -3.10 2.08; Ga 0: 2.52 2.59 2.11; O 106: 3.28 0.94 2.60; Zn 71: 1.62 3.64 -0.87; O 82: 2.61 2.34 -2.04", "nuclei": [{"nucleus": "²H of atom 167", "is": "an H on metal", "neighbours_(and_how_many_O_each_metal_has)": "Ga at 1.57 Å (3 O); nearest O at 2.66 and 2.73 Å", "C_Q_MHz": {"r²SCAN": 0.077, "LAK": 0.08, "HSE06": 0.078}, "η": {"r²SCAN": 0.05, "LAK": 0.05, "HSE06": 0.05}}, {"nucleus": "¹⁷O of atom 136", "is": "the most changed O within 4 Å", "neighbours_(and_how_many_O_each_metal_has)": "Ga at 1.87 Å (4 O), Ga at 1.91 Å (4 O), Zn at 2.03 Å (4 O), Zn at 2.24 Å (4 O)", "from_the_defect_Å": 2.66, "in_the_perfect_film": "Ga at 1.84 Å (4 O), Ga at 1.88 Å (4 O), Zn at 1.95 Å (4 O)", "moved_from_there_Å": 0.16, "in_the_perfect_film_in_r²SCAN": {"C_Q_MHz": 4.46, "η": 0.66}, "C_Q_MHz": {"r²SCAN": -2.96, "LAK": -2.81, "HSE06": -3.08}, "η": {"r²SCAN": 0.82, "LAK": 0.78, "HSE06": 0.82}}, {"nucleus": "⁷¹Ga of atom 8", "is": "the nearest metal to an H on metal", "neighbours": "O at 1.83, 1.85 and 1.89 Å; H at 1.57 Å; nearest metal Ga at 3.00 Å", "from_the_defect_Å": 1.57, "in_the_perfect_film": "O at 1.82, 1.83, 1.85 and 1.87 Å; nearest metal Ga at 3.00 Å", "moved_from_there_Å": 0.07, "in_the_perfect_film_in_r²SCAN": {"C_Q_MHz": -16.5, "η": 0.73}, "C_Q_MHz": {"r²SCAN": -21.1, "LAK": -21.0, "HSE06": -21.5}, "η": {"r²SCAN": 0.97, "LAK": 0.97, "HSE06": 0.98}}], "other_atoms_within_4_Å": {"columns": "the atom (and its neighbours), its distance from the defect in Å, C_Q in MHz in the perfect film in r²SCAN, the same here in r²SCAN, LAK and HSE06, and η here in r²SCAN", "rows": ["Zn 54 (4 O) 2.09 26.3 29.0 29.5 -30.5 1.00", "O 127 (Zn3, was GaZn3) 2.31 3.30 5.06 4.77 5.24 0.39", "Ga 24 (4 O) 2.37 -16.0 -23.5 -23.7 -24.6 0.97", "Zn 63 (4 O, was 5 O) 2.58 -28.1 -29.4 -29.7 -31.1 0.68", "O 144 (Ga3) 2.72 5.77 5.74 5.42 5.91 0.28", "O 83 (Ga2Zn) 2.76 6.24 5.40 5.12 5.52 0.47", "O 122 (Ga3) 2.88 5.78 6.12 5.69 6.35 0.37", "O 131 (Ga2Zn) 2.88 5.36 5.85 5.48 6.05 0.35", "O 101 (Zn3) 2.89 5.22 5.02 4.68 5.16 0.22", "O 119 (Ga3Zn) 2.94 -3.51 -2.99 -2.86 -3.11 0.89", "O 121 (Ga2Zn) 3.09 5.41 5.35 4.93 5.55 0.13", "Zn 48 (4 O) 3.20 31.2 32.9 33.3 33.3 0.40", "Ga 20 (4 O) 3.32 -8.1 6.4 6.5 6.8 0.61", "Ga 43 (4 O) 3.65 17.5 17.4 17.3 18.1 0.54", "Ga 0 (4 O) 3.78 27.8 28.4 28.4 29.4 0.72", "O 106 (Ga2Zn2) 3.81 2.58 2.43 2.30 2.56 0.83", "Zn 71 (4 O) 3.98 8.4 -7.3 -7.4 -7.4 0.67", "O 82 (GaZn3) 3.99 -4.36 -4.21 -4.04 -4.35 0.55"]}, "run_times": ["r²SCAN ground state, with core levels and field gradients, in VASP, 2 runs (168 atoms): 451 to 554 s each on 16 vCPUs (AMD EPYC, Intel Xeon).", "LAK ground state, with core levels and field gradients, in VASP (168 atoms): 561 s on 16 vCPUs (AMD EPYC).", "HSE06 ground state, with core levels and field gradients, in VASP (168 atoms): 2,735 s on 16 vCPUs (Intel Xeon)."]}